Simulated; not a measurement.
{"formula": "ZnPdF4", "space_group": "I-4", "property": "effective masses", "method": {"name": "r²SCAN without spin–orbit coupling or phonons, as the bare bands' conductivity masses, averaged over each edge's carriers at 300 K", "program": "The DFT code and BoltzTraP2 26.3.1", "known_error": "We have no test on the edges of a gap that may lie between d levels, whose masses depend strongly on the functional."}, "notes": ["A carrier's mass is the harmonic mean over directions.", "The distance to the next band is the least at one k-point, among the states within 0.1 eV of the edge.", "Coordinates of k are in the reciprocal axes of the conventional cell."], "caution": "Some of these results are doubtful; see the notes after them.", "structure": {"cell": {"a": 6.971, "c": 3.291}, "sites": [["Zn", "2a", 0, 0, 0], ["Pd", "2c", 0, 0.5, 0.25], ["F", "8g", 0.0757, 0.2269, 0.2836]], "relaxed_in": "r²SCAN", "starting_structure": "a calculated one from the Alexandria database"}, "values": {"electron_mass_mₑ": 2.2, "electron_masses_by_direction_mₑ": {"in the ab plane": 1.6, "along c": 7.1}, "electron_density_of_states_mass_mₑ": 2.6, "effective_density_of_conduction_states_at_300_K_per_cm3": 1e+20, "conduction_bottom_at": "zone-boundary point k = (1, 0, 0)", "distance_to_the_next_conduction_band_eV": 4.29, "hole_mass_mₑ": 1.6, "hole_masses_by_direction_mₑ": {"in the ab plane": 38, "along c": 0.55}, "hole_density_of_states_mass_mₑ": 7.6, "effective_density_of_valence_states_at_300_K_per_cm3": 5.2e+20, "valence_top_at": "zone-boundary point k = (0.5, 0.5, 0.5)", "distance_to_the_next_valence_band_eV": 1.04}, "ground_state": {"method": "r²SCAN", "program": "dft", "energy_above_hull_meV_per_atom": 126, "magnetic_order": "none"}, "notes_on_the_results": {"notes": ["The gap of these bands, 0.77 eV, is well under HSE06's with spin–orbit coupling, 2.58, so their edges may be other states than the real ones, or have other shapes.", "The remaining notes are on the crystal's structure and ground state.", "The crystal's relaxation moved far from the starting structure.", "In our tests on compounds of Rh, Ir, Pd, Pt or Au with oxygen or a halogen, so narrow a gap in r²SCAN was typically 45 to 65% narrower than HSE06's, which may itself be too wide."]}, "run_times": {"this_property": ["r²SCAN single point with band energies, 5 runs (6 atoms, 320 k-points): from 10 s (bands at 96 k-points) to 24 s (bands at 320 k-points) on 4 vCPUs (AMD EPYC), summing to 84 s.", "BoltzTraP2, band interpolation and Boltzmann transport (6 atoms, 2 bands, 610 irreducible k-points): 12 s on 4 vCPUs (AMD EPYC).", "Together these used 6.4 vCPU-minutes."]}}